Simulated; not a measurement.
{"formula": "HfTaSe4", "space_group": "C2/m", "property": "orbital make-up of the electronic states", "method": {"name": "r²SCAN+rVV10, with Löwdin's projections of the states", "program": "our DFT code", "known_error": "In our tests on 61 crystals, our DFT code and VASP agreed within 0.05 eV on a centre and 1 point on a share nine times in ten, but another choice of orbitals often changes a share by 10 to 60% of itself, and typically moves a centre by 0.1 eV, or by 0.3 for an early metal's d and 0.7 for a metal's p."}, "notes": ["Our DFT code projects the states on free atoms' orbitals, made orthogonal by Löwdin's method, and our own script averages over energy, so counts and shares are approximate.", "A shell's centre is the mean energy of the middle 80% of its filled states, over all its element's atoms, and its marks are the means around their 10% and 90% points. Its count includes its share of the bonds, so a formally empty shell has one too.", "Energies are from the Fermi level, and states are counted down to −17 eV. A shell may have gaps between its marks, so its centre is a mean and needn't be a level. Weight in a distant band can pull a mark far out, and the centre too.", "Densities of states are of both spins, and are converged to about 5%, except beside narrow peaks and in dips. Those at the Fermi level are averaged over about 0.1 eV, so beside a steep edge they take in its tail.", "The rest of the states lies in shells that aren't named, such as most elements' outer s, or in no orbital, as between the atoms. Most metals' empty p shells aren't projected on, so their neighbours' counts and shares take in part of that weight.", "These states are calculated without spin–orbit coupling, which would split Hf 5d, Se 4p and Ta 5d."], "structure": {"cell": {"a": 13.938, "b": 3.602, "c": 6.27, "beta": 116.44}, "sites": [["Hf", "2a", 0, 0, 0], ["Ta", "2d", 0, 0.5, 0.5], ["Se", "4i", 0.1279, 0, 0.7879], ["Se", "4i", 0.3712, 0, 0.6982]], "relaxed_in": "r²SCAN+rVV10", "starting_structure": "a calculated one, made by putting other elements into a structure from the Materials Project or the Crystallography Open Database and relaxing it with the learned potential PET-OMat"}, "values": {"filled_shells": {"Hf 5d": {"electrons_per_atom": 2.8, "centre_eV": null, "lower_mark_eV": null, "upper_mark_eV": -1.5}, "Ta 5d": {"electrons_per_atom": 3.7, "centre_eV": null, "lower_mark_eV": null, "upper_mark_eV": -0.6}, "Se 4p": {"electrons_per_atom": 4.4, "centre_eV": -3.6, "lower_mark_eV": -5.5, "upper_mark_eV": -1.8}}, "states_at_the_fermi_level_per_eV_per_atom": 0.34, "mean_states_per_eV_per_atom_in_ranges_from_the_fermi_level": {"−1.5 to 0 eV": 0.2, "−0.3 to 0 eV": 0.33, "0 to 0.3 eV": 0.41, "0 to 1.5 eV": 0.51}, "shares_at_the_fermi_level_percent": {"Ta 5d": 51, "Se 4p": 24, "Hf 5d": 20, "the rest": 5}, "states_at_the_fermi_level_per_eV_per_atom_of_its_element": {"Hf 5d": 0.4, "Ta 5d": 1.03, "Se 4p": 0.12}}, "ground_state": {"method": "r²SCAN+rVV10", "program": "our DFT code", "energy_above_hull_meV_per_atom": 44, "magnetic_order": "none"}, "notes_on_the_results": {"notes": ["Part of Hf 5d lies far down, among the s bands, which pull its lower mark down to −11.4 eV, and can pull its centre too, which comes out at −4.22 eV, so neither is given as a value.", "Part of Ta 5d lies far down, among the s bands, which pull its lower mark down to −9.3 eV, and can pull its centre too, which comes out at −3.74 eV, so neither is given as a value.", "Within 1.5 eV of the Fermi level the density of states, per eV and atom and averaged over about 0.1 eV, is highest (0.74) at +0.65 eV. It stays above half of that from +0.08 to +1.48 eV. Within 1.5 eV of the Fermi level it is lowest (0.057) at −0.70 eV."]}, "run_times": {"this_property": ["Our DFT code, r²SCAN+rVV10 single point with density of states (6 atoms, 700 k-points, 4,332-point k-mesh for the density of states): 50 s on 16 vCPUs (AMD EPYC)."]}}